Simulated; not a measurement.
{"formula": "Na3Mg2P5O16", "space_group": "P2/c", "property": "band gap", "method": {"name": "HSE06, without phonons or spin–orbit coupling, but for the values that name the coupling", "program": "dft"}, "notes": ["Coordinates of k are in the reciprocal axes of the conventional cell."], "structure": {"cell": {"a": 5.174, "b": 6.85, "c": 18.6, "beta": 90.11}, "sites": [["Na", "2e", 0, 0.0315, 0.25], ["Na", "4g", 0.248, 0.3543, 0.4677], ["Mg", "4g", 0.2304, 0.1779, 0.9085], ["P", "2f", 0.5, 0.7425, 0.25], ["P", "4g", 0.257, 0.4739, 0.63], ["P", "4g", 0.2735, 0.1214, 0.083], ["O", "4g", 0.016, 0.432, 0.891], ["O", "4g", 0.1004, 0.0254, 0.6197], ["O", "4g", 0.1573, 0.2165, 0.0165], ["O", "4g", 0.2884, 0.2993, 0.1438], ["O", "4g", 0.3059, 0.4022, 0.7103], ["O", "4g", 0.3386, 0.1465, 0.8019], ["O", "4g", 0.4478, 0.064, 0.4268], ["O", "4g", 0.4629, 0.3971, 0.5806]], "relaxed_in": "r²SCAN", "starting_structure": "a measured one from the Crystallography Open Database"}, "values": {"band_gap_eV": 6.76, "gap_type": "indirect", "valence_top_at": "zone-boundary point k = (0.5, 0.5, 0)", "conduction_bottom_at": "Γ", "least_direct_gap_eV": 7.0, "least_direct_gap_at": "Γ", "band_gap_with_spin_orbit_eV": 6.76}, "ground_state": {"method": "r²SCAN", "program": "dft", "energy_above_hull_meV_per_atom": 0, "band_gap_eV": 5.66, "magnetic_order": "none"}, "notes_on_the_results": {"notes": ["Spin–orbit coupling doesn't change the gap in r²SCAN on this structure, and so is taken not to change HSE06's."], "on_the_method": {"known_error": "In our tests on 19 crystals other than halides to which it gave over 6 eV, HSE06 missed the measured gap, mostly an edge of absorption, by 0.65 eV on average, and was usually too narrow."}}, "run_times": {"this_property": ["HSE06 single point with band energies (52 atoms, 12 k-points, bands at 6 k-points): 34 s on 32 vCPUs (AMD EPYC).", "r²SCAN+SOC single point with band energies (52 atoms, 16 k-points, with a search for the band edges over many further k-points): 37 s on 16 vCPUs (AMD EPYC).", "Together these used 28 vCPU-minutes.", "Of these, the runs added for a study of the band edges with spin–orbit coupling (methods run: r²SCAN+SOC) used 9.9 vCPU-minutes.", "A calculation may also rest on runs that weren't added for it."]}}